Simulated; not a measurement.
{"formula": "SrHo2S4", "space_group": "Pnma", "property": "surface energy and band edges", "of": {"face": "(0 0 1)", "termination": "S, with S at 0.62 Å and Sr at 0.76 Å beneath it as cut"}, "method": {"name": "r²SCAN on a slab, with HSE06 for the band edges that are marked so", "program": "our DFT code", "known_error": "In our tests on ten faces, ionisation energies were on average 0.4 eV off in HSE06 and 0.8 in r²SCAN, and up to 1.1 and 1.7 too low (MgO), and seven faces' affinities 0.3 and 0.4 eV off on average, and up to 0.9 and 1.2; the surface energy is untested."}, "notes": ["The band edges are the crystal's own, and leave out the face's states in the gap.", "The cut breaks 12.6 Sr–S (3.11 to 3.30 Å) and 4.2 Ho–S (2.70 Å) bonds per nm², for the two new faces together.", "The band edges leave out the 4f levels of Ho, which may really lie in the gap and set the ionisation energy or the affinity.", "The slab is bare and stoichiometric. A learned potential (PET-OMat) chose its cut and starting positions, from which r²SCAN relaxed it, with its middle held. A reconstruction may have been missed.", "The remaining notes are on the crystal's structure and ground state.", "Ho is calculated as trivalent, with its 4f electrons held in the core, so their moment and levels are left out. Its PAW file is pslibrary's, regenerated with an added f projector that was set by agreement with VASP.", "The gap in r²SCAN is usually too narrow, but the 4f levels that are left out, above all Pr's and Tb's, can really lie inside a wide gap, and make the real one narrower still."], "structure": {"cell": {"a": 11.998, "b": 3.967, "c": 14.274}, "sites": [["Sr", "4c", 0.2417, 0.25, 0.1624], ["Ho", "4c", 0.066, 0.25, 0.3896], ["Ho", "4c", 0.0817, 0.25, 0.8996], ["S", "4c", 0.0864, 0.25, 0.5777], ["S", "4c", 0.2936, 0.25, 0.8275], ["S", "4c", 0.3715, 0.25, 0.5275], ["S", "4c", 0.4757, 0.25, 0.2841]], "relaxed_in": "r²SCAN", "starting_structure": "a calculated one from the Materials Project", "slab": {"atoms": 56, "thickness_A": 28.5, "surface_cell": {"a": 3.97, "b": 12.0, "gamma": 90.0}}}, "values": {"surface_energy_J_per_m2": 0.71, "ionisation_energy_eV": 6.03, "electron_affinity_eV": 3.84, "ionisation_energy_hse06_eV": 6.39, "electron_affinity_hse06_eV": 3.69, "gap_at_face_eV": 2.08, "filled_surface_states_above_valence_top_eV": 0.11, "tensile_surface_stress_averaged_over_directions_N_per_m": 0.5, "outer_atoms_move_out_from_slab_middle_A": {"S": -0.06}}, "ground_state": {"method": "r²SCAN", "program": "our DFT code", "energy_above_hull_meV_per_atom": 0, "magnetic_order_without_4f_moments": "none"}, "run_times": {"this_property": ["The learned potential PET-OMat, first guess at the structure, which DFT may not use (28 atoms): 8 s on 4 vCPUs (AMD EPYC).", "The learned potential PET-OMat, screening and relaxations of candidate slabs, 3 runs (at most 128 atoms): from 50 s (1 face) to 7.3 min (13 faces) on 16 vCPUs (AMD EPYC), summing to 11 min.", "Our DFT code, r²SCAN relaxation in a fixed cell, 6 runs (cell with vacuum): from 22 s (28 atoms, 10 k-points, 4 steps) to 84 s (84 atoms, 5 k-points, 6 steps) on 16 vCPUs (AMD EPYC), summing to 5.0 min.", "Our DFT code, r²SCAN single point, 7 runs (28 atoms): from 29 s (4 k-points, cell with vacuum) to 49 s (12 k-points, cell with vacuum) on 4 vCPUs (AMD EPYC), summing to 4.4 min.", "Our DFT code, r²SCAN single point, 5 runs (12 k-points, cell with vacuum): from 36 s (56 atoms) to 4.0 min (84 atoms) on 16 vCPUs (AMD EPYC), summing to 8.3 min.", "Our DFT code, r²SCAN single point with band energies, 3 runs (12 k-points, cell with vacuum): from 88 s (56 atoms, bands at 21 k-points) to 3.2 min (84 atoms, bands at 15 k-points) on 16 vCPUs (AMD EPYC), summing to 6.1 min.", "Our DFT code, r²SCAN single point with band energies (28 atoms, 12 k-points, bands at 1 k-point): 20 s on 4 vCPUs (AMD EPYC).", "Our DFT code, HSE06 single point (28 atoms, 12 k-points): 1.7 min on 32 vCPUs (AMD EPYC).", "Our DFT code, HSE06 single point, 2 runs (28 atoms, cell with vacuum): 3.0 min (4 k-points) and 11 min (8 k-points) on 16 vCPUs (AMD EPYC).", "Together these used 13 vCPU-hours.", "These runs were for 3 cuts of its faces together."]}}